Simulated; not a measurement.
{"formula": "NaTlCdCl4", "space_group": "P2_1/m", "property": "electric field gradients and quadrupole couplings", "method": {"name": "r²SCAN+rVV10", "program": "dft", "known_error": "In our tests on 74 crystals, 83 quadrupole couplings of various elements lay typically 10% from the measured ones, and within 25% four times in five, though small ones can be far off."}, "notes": ["The gradients are for atoms at rest. Vzz is the tensor's principal value of largest size. A coupling is the size of eQVzz/h, for the isotope's tabulated quadrupole moment Q (Stone, IAEA, INDC(NDS)-0833, 2021). A site's number counts its element's sites in the structure's order.", "Spin–orbit coupling is left out, which can move the gradients at and beside Tl. In our tests it moved some heavy elements' by next to nothing, and Bi's in Bi₂Se₃ by over half.", "We haven't compared a gradient at Tl with measurement, so the known error doesn't cover it.", "The remaining notes are on the crystal's structure and ground state.", "Without spin–orbit coupling, the gap in r²SCAN+rVV10 of a halide of Tl or Pb is typically about 10% too narrow.", "With spin–orbit coupling a gap in r²SCAN+rVV10 is usually too narrow, so it needn't be nearer the real one than the gap without."], "caution": "Some of these results are doubtful; see the notes after them.", "structure": {"cell": {"a": 6.904, "b": 6.944, "c": 8.462, "beta": 106.81}, "sites": [["Na", "2e", 0.211, 0.25, 0.0577], ["Tl", "2e", 0.2263, 0.25, 0.5467], ["Cd", "2e", 0.7544, 0.25, 0.17], ["Cl", "2e", 0.5066, 0.25, 0.8973], ["Cl", "2e", 0.5628, 0.25, 0.3725], ["Cl", "4f", -0.0131, 0.4911, 0.7816]], "relaxed_in": "r²SCAN+rVV10", "starting_structure": "a calculated one from the Alexandria database"}, "values": {"sites": {"Na": {"Vzz_1e21_V_per_m2": -0.62, "asymmetry": 0.14, "isotope": "23Na", "quadrupole_coupling_size_MHz": 1.57, "highest_NQR_line_MHz": 0.786}, "Tl": {"Vzz_1e21_V_per_m2": -7.9, "asymmetry": 0.63}, "Cd": {"Vzz_1e21_V_per_m2": -4.71, "asymmetry": 0.96}, "Cl1": {"Vzz_1e21_V_per_m2": 11.4, "asymmetry": 0.08, "Vzz_axis": "towards a neighbouring Cd", "isotope": "35Cl", "quadrupole_coupling_size_MHz": 22.5, "highest_NQR_line_MHz": 11.3}, "Cl2": {"Vzz_1e21_V_per_m2": 11.2, "asymmetry": 0.07, "Vzz_axis": "towards a neighbouring Cd", "isotope": "35Cl", "quadrupole_coupling_size_MHz": 22.0, "highest_NQR_line_MHz": 11.0}, "Cl3": {"Vzz_1e21_V_per_m2": 7.28, "asymmetry": 0.21, "Vzz_axis": "towards a neighbouring Cd", "isotope": "35Cl", "quadrupole_coupling_size_MHz": 14.4, "highest_NQR_line_MHz": 7.24}}}, "ground_state": {"method": "r²SCAN+rVV10", "program": "dft", "energy_above_hull_meV_per_atom": 103, "magnetic_order": "none"}, "notes_on_the_results": {"notes": ["By Löwdin's projections, Cl1's p orbital along the axis of Vzz holds 1.77 electrons, and the two across it 1.95 each on average; Cl2's p orbital along the axis of Vzz holds 1.77 electrons, and the two across it 1.92 each on average; Cl3's p orbital along the axis of Vzz holds 1.83 electrons, and the two across it 1.90 each on average. These counts move charge from anions to cations, so they compare only between sites with like neighbours, and to about 0.03 electron. In our tests an imbalance of under 0.2 electron followed the gradient poorly.", "Where the asymmetry is near 1, Vzz's sign and axis say little."]}, "run_times": {"this_property": ["r²SCAN+rVV10 single point with electric field gradients (14 atoms, 96 k-points): 8 s on 16 vCPUs (AMD EPYC).", "r²SCAN+rVV10 single point (14 atoms, 96 k-points): 11 s on 16 vCPUs (Intel Xeon).", "Together these used 5.1 vCPU-minutes."]}}